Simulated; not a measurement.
{"formula": "CaAu2F12", "space_group": "C2", "property": "Seebeck coefficient against doping and temperature", "of": {"carriers": "holes"}, "method": {"name": "Boltzmann equation at a constant relaxation time, on HSE06's bands with spin–orbit coupling, as our own script fitted them to its levels and r²SCAN's", "program": "The DFT code and BoltzTraP2 26.3.1", "known_error": "In our only tests with gaps over 1 eV in r²SCAN, on three oxides and TiCoSb, whose gaps reach 2.2 eV, it fell short of all 14 measured coefficients, typically by a third. Our checks add no k-points between the lines that a note describes, so a value can occasionally be off by several times what they show, above all where many bands cross near an edge, as in a supercell."}, "notes": ["Each mass is that of one parabolic band with as many holes and the same conductivity or Seebeck coefficient.", "The values without an axis are for grains of all orientations side by side. In so low a symmetry the axes are the conductivity's principal ones, which are found anew at each doping and temperature.", "While one sign of carrier conducts, the coefficient depends on how the relaxation time changes with energy, and not on its length. The second set of values has scattering in proportion to the density of states, which in doped crystals missed measurements by more, nearly always falling short, and sometimes had the wrong sign.", "Doping only moves the Fermi level in the static crystal's bands, which is crude at 10²¹ per cm³. Phonon drag and polarons are left out, and whether the crystal can be so doped or so heated isn't calculated.", "The remaining notes are on the crystal's structure and ground state.", "In our tests on compounds of Rh, Ir, Pd, Pt or Au with oxygen or a halogen, the gap in r²SCAN+rVV10 was typically 30 to 50% narrower than HSE06's, which may itself be too wide."], "caution": "Some of these results are doubtful; see the notes after them.", "values": {"net_doping_per_cm3": [1e+18, 1e+19, 1e+20, 1e+21], "seebeck_coefficient_microvolt_per_K": {"300 K": [838, 640, 442, 244], "600 K": [861, 662, 464, 263], "900 K": [867, 668, 469, 268]}, "seebeck_coefficient_with_scattering_by_density_of_states_microvolt_per_K": {"300 K": [832, 634, 436, 245], "600 K": [883, 684, 486, 287], "900 K": [888, 690, 491, 290]}, "seebeck_coefficient_by_axis_microvolt_per_K": {"best conducting": {"300 K": [835, 637, 438, 241], "600 K": [859, 660, 462, 261], "900 K": [866, 668, 469, 268]}, "second": {"300 K": [884, 685, 487, 286], "600 K": [881, 683, 484, 282], "900 K": [878, 679, 480, 278]}, "third": {"300 K": [786, 587, 388, 186], "600 K": [815, 617, 418, 215], "900 K": [831, 633, 434, 232]}}, "conductivity_over_relaxation_time_1e18_per_ohm_m_s": {"300 K": [0.00089, 0.0089, 0.088, 0.84], "600 K": [0.00059, 0.0059, 0.059, 0.57], "900 K": [0.00045, 0.0045, 0.045, 0.43]}, "conductivity_over_relaxation_time_by_axis_1e18_per_ohm_m_s": {"best conducting": {"300 K": [0.0015, 0.015, 0.15, 1.4], "600 K": [0.00097, 0.0097, 0.096, 0.93], "900 K": [0.00073, 0.0073, 0.072, 0.7]}, "second": {"300 K": [0.00069, 0.0069, 0.069, 0.69], "600 K": [0.00059, 0.0059, 0.059, 0.58], "900 K": [0.00048, 0.0048, 0.048, 0.47]}, "third": {"300 K": [0.0005, 0.005, 0.049, 0.43], "600 K": [0.00022, 0.0022, 0.022, 0.2], "900 K": [0.00014, 0.0014, 0.014, 0.13]}}, "fermi_level_below_the_valence_band_top_eV": {"300 K": [-0.21, -0.15, -0.09, -0.02], "600 K": [-0.45, -0.33, -0.21, -0.09], "900 K": [-0.7, -0.52, -0.34, -0.16]}, "conductivity_mass_in_electron_masses": {"300 K": [32, 32, 32, 34], "600 K": [48, 48, 48, 49], "900 K": [63, 63, 63, 65]}, "seebeck_mass_in_electron_masses": {"300 K": [14, 14, 14, 14], "600 K": [8.6, 8.6, 8.6, 8.1], "900 K": [6.0, 6.0, 6.0, 5.7]}, "highest_power_factor_over_relaxation_time_1e10_W_per_m_K2_s": {"300 K": 5.0, "600 K": 3.9, "900 K": 3.1}, "doping_at_that_power_factor_per_cm3": {"300 K": 1e+21, "600 K": 1e+21, "900 K": 1e+21}, "seebeck_coefficient_at_that_power_factor_microvolt_per_K": {"300 K": 244, "600 K": 263, "900 K": 268}, "gap_of_these_bands_eV": 4.14}, "structure": {"cell": {"a": 5.104, "b": 8.717, "c": 9.591, "beta": 100.35}, "sites": [["Ca", "2a", 0, 0, 0], ["Au", "4c", 0.0849, 0.6629, 0.2642], ["F", "4c", 0.0921, 0.5033, 0.8614], ["F", "4c", 0.1221, 0.8126, 0.8616], ["F", "4c", 0.146, 0.1734, 0.8567], ["F", "4c", 0.1865, 0.6542, 0.6277], ["F", "4c", 0.2171, 0.0135, 0.6218], ["F", "4c", 0.2414, 0.32, 0.6213]], "relaxed_in": "r²SCAN+rVV10", "starting_structure": "a guess, made by putting other elements into another crystal's structure, and relaxing or resizing it with learned potentials"}, "ground_state": {"method": "r²SCAN+rVV10", "program": "dft", "energy_above_hull_meV_per_atom": 0, "magnetic_order": "none"}, "notes_on_the_results": {"notes": ["The holes are so heavy that they may hop rather than move in bands, which the calculation assumes.", "The bands are r²SCAN's, corrected by a fit to HSE06's own levels at 44 k-points. Near the edges the fit misses a point that is left out of it by about 1 meV, on average.", "The bands have a gap of 4.14 eV, against a gap of 2.47 eV in r²SCAN with spin–orbit coupling.", "Within 0.3 eV of their top, the valence bands have maxima at the zone-boundary point k = (0.5, 0.5, 0) (one valley, in one spin–orbit branch), at the zone-boundary point k = (0.5, 0.5, 0) (one valley, in one spin–orbit branch, 0.01 eV lower), at the zone-boundary point k = (0, 1, 0) (one valley, 0.04 eV lower), at the zone-boundary point k = (0.5, 0.5, 0) (one valley, 0.05 eV lower) and further off at other points. Here k is in the reciprocal axes of the conventional cell. Valleys with a barrier of under 15 meV between them count as one. Where the coupling parts the spins, a valley that is named for a point may lie beside it. Where two bands cross, the interpolation can make the crossing look like a valley.", "The sums count the calculated bands' states within 1.2 eV of the band edges, with BoltzTraP2's limit on the Fermi function's argument (fd._FD_XMAX) set to 60. For the second set, our script finds the mean squared velocity at each energy in bins of 0.005 meV, on up to eight randomly shifted k-meshes.", "BoltzTraP2 interpolated the bands from 1,252 k-points that symmetry leaves distinct, and misses further points near the edges by about 1 meV. The crystal's lattice planes lie up to 9.4 Å apart, so each k-point near a band edge was put on a line of 16 across the zone, at right angles to those planes. As a check, the sums were repeated with lines of half as many, and with a Fourier series that is smoother from one line to the next, each time with other random shifts. That changes the given tables of Seebeck coefficients and conductivities by 1% or less, with a coefficient's size taken as at least 86 μV/K and at most 500.", "The highest power factor is sought among the dopings of 10¹⁷ to 10²¹ per cm³ that give the coefficient the carriers' own sign, and leave the Fermi level within 0.5 eV of the gap. At 300, 600 and 900 K it is still rising at one of those limits.", "The remaining notes are on the crystal's structure and ground state.", "The crystal's relaxation began in space group P1 with 15 atoms in the primitive cell, and ended within 0.03 Å of the higher symmetry of space group C2.", "An estimate puts this formula's other structure higher. It rests on a stored DFT result in the DFT code's r²SCAN, shifted by a fit to the scale of the DFT code's r²SCAN+rVV10. Only the shift depends on a structure that a learned potential relaxed."]}, "run_times": {"this_property": ["r²SCAN single point (15 atoms, 60 k-points): 28 s on 4 vCPUs (AMD EPYC).", "r²SCAN single point (15 atoms, 224 k-points): 22 s on 16 vCPUs (AMD EPYC).", "r²SCAN single point with band energies, 2 runs (15 atoms, 60 k-points): 12 s (bands at 37 k-points) and 18 s (bands at 133 k-points) on 16 vCPUs (AMD EPYC).", "r²SCAN+SOC single point with band energies, 4 runs (15 atoms, 60 k-points): from 32 s (bands at 12 k-points) to 1.7 min (bands at 114 k-points) on 16 vCPUs (Intel Xeon), summing to 4.2 min.", "Gaussian-process model of a hybrid's correction to the bands, 3 runs: 2 to 3 s each on 4 vCPUs (AMD EPYC), summing to 8 s.", "HSE06+SOC single point with band energies, 2 runs (15 atoms, 24 k-points, light settings): 3.7 min (bands at 12 k-points) and 4.7 min (bands at 18 k-points) on 16 vCPUs (Intel Xeon).", "r²SCAN+SOC single point with band energies, 10 runs (15 atoms, 60 k-points): from 67 s to 2.6 min (both of those: bands at 110 k-points) on 16 vCPUs (Intel Xeon), summing to 17 min.", "BoltzTraP2, band interpolation and Boltzmann transport, 3 runs (15 atoms, 28 bands): from 45 s (628 irreducible k-points) to 77 s (1,252 irreducible k-points) on 4 vCPUs (AMD EPYC), summing to 3.2 min.", "BoltzTraP2, band interpolation and search for valleys (15 atoms, 28 bands, 164 irreducible k-points): 3 s on 4 vCPUs (AMD EPYC).", "Together these used 8.5 vCPU-hours."]}}